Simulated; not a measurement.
{"material": "amorphous SiO₂/largely crystalline HfO₂ with an oxide layer of 50% La and 50% Nb, at 10.9×10¹⁴ cations/cm²", "family": "thinner and thicker dipole layers between amorphous silica and largely crystalline hafnia", "design": {"dopant": "La", "codopant": "Nb", "share": 50, "cations": 12}, "added_cations_1e14_per_cm2": {"La": 5.44, "Nb": 5.44}, "method": "Learned potentials made this structure. NEP89 quenched the two films, and PET-MAD relaxed them, and then, with every mass set to 25 u, melted the middle of the stack at 5000 K, held it at 3200 K for 4.5 ps, cooled it to 1400 K in 9 ps and then to 100 K, and relaxed it. r²SCAN at 500 eV (PAW, Γ point, dipole correction) then relaxed it for up to 12 steps, towards 0.12 eV/Å. Atoms tagged 0 stayed where the potentials put them, and those tagged 2 moved as one body. The undoped stacks' and crystalline oxides' values were calculated beforehand in the DFT code, with the same PAW files. A threshold shift is the vacuum step of a blank, which is the same stack with a layer of HfO₂, less this stack's. The blank's layer has as many cations as this one. What HSE06 adds to the blank is taken from a blank with eight. No cell was tested for whether bonds still join the silica to the hafnia.", "check_against_measurements": "At this dose the method failed its check. With La, Al and Y, mean shifts from the blank were 0.37 V off, where predicting no shift gives 0.29, though the three came out in the measured order. From the stack with no layer, which wasn't the check's zero, they were 0.20 V off. The measured values were interpolated or scaled from other doses, and the other elements and quantities are unchecked at this one. Measured with La alone, in other stacks: −55 mV for each 10¹⁴/cm² (Suarez-Segovia et al., IEEE Electron Device Letters), and −0.35 V from a cap of unknown dose (Sato et al., VLSI Symposium 2008). No measured shift was compared for Nb.", "limits": "There is no silicon channel, gate metal or fixed charge, and the layer was put at the interface by hand. The potentials have no explicit long-range electrostatics. PET-MAD's energies favour large dipoles more than r²SCAN's do, so it probably exaggerates differences between layers. The slab's free faces can set its gap. The melt's height is fixed by an assumed volume for each oxide, which the added thickness mostly repeats.", "note": "This is one small glass. Its step scatters from glass to glass by 0.6 to 1.2 V, depending on the layer, so only the mean of many is a prediction. A state's shares are as the DFT code divides it among the atoms, and another division would give other shares.", "zero_of_the_shifts": "The blank only adds HfO₂ to HfO₂, which should shift nothing, yet its vacuum step lies 0.41 ± 0.05 V from that of the stack with no layer, for an unknown cause. So the zero of these shifts is unsure by about that much, and those from the blank were mostly more negative than the measured ones.", "threshold_shift_of_all_cells_V": {"mean": -0.447, "standard_error": 0.075, "cells": 128, "mean_from_the_stack_with_no_layer": -0.037}, "r2SCAN": {"vacuum_step_hafnia_less_silica_eV": -2.216, "slab_gap_eV": 3.161, "highest_filled_state_shares": {"Si": 0.03, "O": 0.96, "Hf": 0.0, "Nb": 0.0, "La": 0.01}, "lowest_empty_state_shares": {"Si": 0.0, "O": 0.32, "Hf": 0.06, "Nb": 0.61, "La": 0.01}, "threshold_shift_V": 0.611, "largest_force_left_eV_per_angstrom": 0.105, "dopants": {"La": {"effective_coordination_number": 5.26, "oxygen_bond_angstrom": 2.412, "share_of_its_oxygens_on_Si": 0.35, "share_of_its_oxygens_on_Hf": 0.17}, "Nb": {"effective_coordination_number": 4.67, "oxygen_bond_angstrom": 1.92, "share_of_its_oxygens_on_Si": 0.14, "share_of_its_oxygens_on_Hf": 0.54}}, "Si_O_Si_bridges": 43, "oxygens_on_one_Si": 10, "O_O_bonds": 0}, "structure_from_the_learned_potentials": {"cell_angstrom": [10.5, 10.5, 31.0], "elements": "Si Si Si O Si O Si O O O O Si Si Si Si O O Si O Si Si O O Si O Si O O Si O O Si O Si O Si Si O Si Si Si O O O O O O O O Si O O O O Si O O O O O O O O O O O O O O O O O O Hf Hf O O O O O O O O O Hf O O O O O O O O Hf O O O Hf O Hf O O Hf O Hf Hf Hf O O O Hf O O Hf Hf O O Hf O O Hf Hf O O O Hf Hf O O Hf Hf O Hf O O O O Hf Hf O O Hf O O O O Nb La Nb La O La O La O O O O Nb O O O La O Nb O Nb O O La Nb O O O O O O O O O", "tags": "101111000111011101011101101001101000010001110000010101001001000001010111211112112111222122212111221211221122222222112222112121111211212112121221111111111111111111111111111111111111", "positions_angstrom": [[3.236, 5.629, 11.084], [4.583, 10.281, 6.083], [7.428, 7.432, 10.868], [9.364, 9.098, 13.204], [6.363, 0.605, 14.881], [8.168, 3.98, 10.053], [7.96, 3.932, 8.469], [3.571, 0.845, 5.325], [2.392, 4.998, 7.587], [3.442, 10.01, 16.239], [6.328, 6.99, 9.685], [10.298, 8.191, 14.181], [2.43, 1.911, 5.842], [1.694, 9.881, 10.267], [4.503, 2.95, 10.52], [0.781, 0.291, 11.285], [4.439, 0.126, 7.686], [1.644, 3.165, 11.692], [9.932, 1.533, 7.341], [9.985, 1.24, 11.015], [8.154, 9.935, 12.543], [3.381, 6.692, 12.306], [4.771, 2.489, 8.864], [2.57, 8.092, 12.643], [4.496, 4.582, 10.863], [3.667, 1.329, 8.487], [3.157, 6.391, 9.664], [2.744, 3.464, 5.414], [8.448, 7.494, 6.64], [7.173, 6.457, 12.14], [2.96, 2.504, 10.94], [3.612, 7.319, 6.37], [1.876, 4.769, 11.432], [7.721, 10.218, 5.901], [0.664, 5.128, 5.721], [2.115, 6.365, 8.418], [6.062, 6.389, 8.108], [8.45, 4.434, 13.977], [2.249, 4.91, 5.962], [8.604, 1.15, 8.195], [9.87, 1.815, 5.737], [2.425, 8.779, 11.172], [0.563, 9.046, 9.436], [1.098, 7.685, 13.305], [9.361, 3.34, 5.4], [0.924, 1.578, 5.273], [7.606, 2.42, 8.01], [9.434, 7.773, 7.918], [8.337, 8.736, 5.599], [10.17, 7.68, 9.304], [4.711, 6.505, 7.248], [5.649, 2.338, 11.408], [7.852, 10.403, 7.514], [7.393, 9.025, 11.418], [9.651, 4.77, 6.144], [9.295, 4.494, 7.716], [0.684, 6.429, 9.153], [6.132, 10.405, 5.556], [3.072, 6.178, 5.314], [9.457, 6.898, 14.621], [4.128, 8.732, 5.784], [7.008, 7.414, 7.334], [8.808, 6.131, 5.809], [6.715, 4.896, 8.098], [2.352, 7.602, 7.38], [1.911, 1.585, 21.999], [8.712, 0.802, 5.158], [0.178, 9.112, 15.491], [2.51, 1.845, 7.469], [9.173, 0.903, 9.668], [9.018, 7.359, 10.4], [0.164, 2.723, 11.075], [8.63, 1.612, 25.769], [3.022, 6.832, 21.704], [8.335, 10.27, 21.701], [0.698, 8.684, 18.245], [7.256, 1.578, 21.667], [8.6, 3.363, 23.814], [10.233, 3.551, 16.45], [1.746, 10.391, 20.279], [0.945, 8.598, 25.842], [4.452, 8.6, 22.132], [9.747, 5.164, 21.877], [7.086, 3.546, 19.984], [4.754, 5.1, 24.298], [8.633, 8.605, 25.778], [8.597, 10.352, 23.822], [5.66, 8.732, 18.293], [5.874, 3.354, 24.002], [3.384, 1.605, 25.781], [8.602, 6.863, 23.813], [4.552, 3.329, 20.17], [0.63, 6.857, 24.013], [3.156, 3.261, 21.701], [4.484, 1.619, 22.137], [7.184, 5.13, 21.96], [3.385, 8.596, 25.769], [7.344, 6.854, 25.395], [9.761, 1.638, 22.115], [10.01, 5.109, 24.3], [2.001, 5.004, 21.765], [4.483, 5.022, 22.168], [7.338, 3.358, 25.395], [3.35, 6.834, 23.821], [8.338, 6.88, 21.738], [3.172, 10.349, 21.746], [10.01, 8.604, 24.311], [3.344, 10.357, 23.824], [3.345, 3.345, 23.815], [3.383, 5.092, 25.775], [10.01, 1.606, 24.307], [0.943, 1.607, 25.837], [0.94, 5.106, 25.833], [7.341, 10.356, 25.403], [5.645, 8.574, 20.418], [1.763, 3.068, 20.062], [0.622, 3.356, 24.016], [2.094, 10.352, 25.412], [6.194, 8.602, 25.826], [0.623, 10.354, 24.029], [8.412, 3.387, 21.599], [5.729, 5.048, 20.558], [6.189, 5.105, 25.824], [4.601, 10.388, 20.263], [8.63, 5.113, 25.765], [7.223, 10.104, 17.914], [5.811, 1.658, 20.255], [7.153, 10.018, 19.979], [9.746, 10.419, 20.282], [2.093, 6.848, 25.405], [0.514, 8.701, 20.489], [1.975, 8.587, 21.959], [4.753, 1.606, 24.304], [4.503, 6.786, 20.287], [6.191, 1.611, 25.828], [1.481, 6.901, 20.179], [7.117, 8.502, 21.896], [4.761, 8.6, 24.302], [0.667, 4.885, 20.214], [5.869, 10.355, 24.018], [9.736, 8.644, 22.221], [2.094, 3.352, 25.403], [5.876, 6.85, 24.004], [8.927, 0.444, 17.128], [0.593, 1.2, 18.521], [10.108, 5.812, 18.518], [5.171, 3.162, 15.372], [7.149, 6.337, 14.59], [1.527, 6.758, 17.794], [2.67, 0.74, 14.266], [8.819, 0.892, 12.116], [1.723, 2.955, 17.387], [8.374, 8.355, 17.561], [0.078, 4.693, 14.478], [3.245, 9.154, 13.598], [6.203, 10.053, 16.127], [1.122, 0.983, 16.052], [2.013, 5.072, 18.54], [8.428, 6.741, 18.396], [9.318, 7.526, 20.116], [3.322, 2.942, 15.667], [2.767, 0.345, 9.516], [8.072, 3.134, 17.343], [7.09, 10.316, 13.698], [4.512, 8.626, 16.674], [7.01, 2.005, 15.435], [0.555, 1.484, 20.524], [1.568, 2.843, 13.263], [1.21, 6.218, 16.142], [7.195, 3.934, 12.028], [0.186, 10.278, 17.066], [7.758, 5.588, 17.123], [5.761, 3.811, 16.944], [4.951, 1.264, 14.425], [6.5, 1.429, 18.372], [7.021, 6.629, 19.832], [5.219, 7.534, 15.42], [3.234, 7.516, 17.602], [5.59, 4.432, 14.123], [9.796, 3.21, 20.078]]}, "structure_after_r2SCAN": {"cell_angstrom": [10.5, 10.5, 31.0], "elements": "Si Si Si O Si O Si O O O O Si Si Si Si O O Si O Si Si O O Si O Si O O Si O O Si O Si O Si Si O Si Si Si O O O O O O O O Si O O O O Si O O O O O O O O O O O O O O O O O O Hf Hf O O O O O O O O O Hf O O O O O O O O Hf O O O Hf O Hf O O Hf O Hf Hf Hf O O O Hf O O Hf Hf O O Hf O O Hf Hf O O O Hf Hf O O Hf Hf O Hf O O O O Hf Hf O O Hf O O O O Nb La Nb La O La O La O O O O Nb O O O La O Nb O Nb O O La Nb O O O O O O O O O", "tags": "101111000111011101011101101001101000010001110000010101001001000001010111211112112111222122212111221211221122222222112222112121111211212112121221111111111111111111111111111111111111", "positions_angstrom": [[3.296, 5.634, 11.025], [4.583, 10.281, 6.083], [7.495, 7.375, 10.828], [9.502, 9.145, 12.976], [6.507, 0.688, 14.592], [8.239, 3.975, 10.039], [7.96, 3.932, 8.469], [3.571, 0.845, 5.325], [2.392, 4.998, 7.587], [3.724, 10.228, 16.104], [6.354, 6.967, 9.686], [10.403, 8.306, 14.028], [2.43, 1.911, 5.842], [1.736, 9.856, 10.246], [4.603, 2.975, 10.501], [0.83, 0.263, 11.282], [4.439, 0.126, 7.686], [1.722, 3.167, 11.636], [9.932, 1.533, 7.341], [10.067, 1.234, 10.951], [8.238, 9.927, 12.364], [3.453, 6.665, 12.273], [4.771, 2.489, 8.864], [2.66, 8.072, 12.585], [4.523, 4.599, 10.748], [3.667, 1.329, 8.487], [3.167, 6.446, 9.646], [2.744, 3.464, 5.414], [8.448, 7.494, 6.64], [7.337, 6.405, 12.119], [3.09, 2.474, 11.032], [3.612, 7.319, 6.37], [1.93, 4.77, 11.375], [7.721, 10.218, 5.901], [0.664, 5.128, 5.721], [2.115, 6.365, 8.418], [6.062, 6.389, 8.108], [8.69, 4.429, 14.258], [2.249, 4.91, 5.962], [8.604, 1.15, 8.195], [9.87, 1.815, 5.737], [2.535, 8.794, 11.135], [0.604, 9.008, 9.441], [1.159, 7.649, 13.176], [9.361, 3.34, 5.4], [0.924, 1.578, 5.273], [7.606, 2.42, 8.01], [9.434, 7.773, 7.918], [8.337, 8.736, 5.599], [10.196, 7.652, 9.285], [4.711, 6.505, 7.248], [5.807, 2.412, 11.351], [7.852, 10.403, 7.514], [7.465, 9.003, 11.272], [9.651, 4.77, 6.144], [9.295, 4.494, 7.716], [0.687, 6.389, 9.14], [6.132, 10.405, 5.556], [3.072, 6.178, 5.314], [9.543, 7.065, 14.564], [4.128, 8.732, 5.784], [7.008, 7.414, 7.334], [8.808, 6.131, 5.809], [6.715, 4.896, 8.098], [2.352, 7.602, 7.38], [2.363, 1.806, 21.746], [8.712, 0.802, 5.158], [0.372, 9.318, 15.231], [2.51, 1.845, 7.469], [9.226, 0.855, 9.639], [9.081, 7.286, 10.385], [0.269, 2.706, 10.96], [9.084, 1.837, 25.509], [3.467, 7.052, 21.438], [8.772, 10.499, 21.449], [1.082, 8.896, 17.991], [7.722, 1.81, 21.449], [9.054, 3.587, 23.555], [10.734, 3.827, 16.211], [2.186, 10.61, 20.021], [1.399, 8.823, 25.583], [4.906, 8.834, 21.888], [10.196, 5.411, 21.64], [7.509, 3.754, 19.81], [5.208, 5.325, 24.039], [9.087, 8.829, 25.519], [9.051, 10.576, 23.563], [6.075, 8.956, 18.084], [6.328, 3.578, 23.743], [3.838, 1.829, 25.521], [9.056, 7.087, 23.553], [4.989, 3.568, 19.9], [1.084, 7.081, 23.754], [3.611, 3.476, 21.425], [4.945, 1.853, 21.882], [7.626, 5.371, 21.738], [3.839, 8.82, 25.509], [7.798, 7.078, 25.135], [10.225, 1.84, 21.869], [10.464, 5.333, 24.04], [2.454, 5.213, 21.484], [4.932, 5.243, 21.918], [7.792, 3.582, 25.135], [3.804, 7.058, 23.561], [8.791, 7.103, 21.485], [3.617, 10.578, 21.478], [10.464, 8.828, 24.052], [3.798, 10.582, 23.564], [3.799, 3.569, 23.555], [3.837, 5.316, 25.515], [10.464, 1.83, 24.047], [1.397, 1.831, 25.577], [1.394, 5.331, 25.573], [7.795, 10.58, 25.143], [6.088, 8.818, 20.18], [2.218, 3.262, 19.792], [1.076, 3.58, 23.757], [2.548, 10.576, 25.152], [6.648, 8.826, 25.567], [1.077, 10.578, 23.769], [8.854, 3.622, 21.357], [6.186, 5.282, 20.319], [6.643, 5.329, 25.564], [5.025, 10.623, 20.007], [9.084, 5.337, 25.506], [7.563, 10.405, 17.668], [6.295, 1.905, 19.994], [7.548, 10.345, 19.739], [10.174, 10.622, 20.043], [2.547, 7.072, 25.146], [0.962, 8.921, 20.243], [2.434, 8.81, 21.704], [5.207, 1.83, 24.045], [4.949, 7.022, 20.051], [6.645, 1.835, 25.568], [1.933, 7.122, 19.925], [7.575, 8.744, 21.636], [5.215, 8.824, 24.042], [1.116, 5.099, 19.943], [6.323, 10.579, 23.758], [10.197, 8.862, 21.975], [2.548, 3.576, 25.144], [6.33, 7.075, 23.744], [9.226, 0.764, 16.824], [0.931, 1.379, 18.296], [10.523, 6.089, 18.272], [5.375, 3.28, 14.934], [7.239, 6.34, 14.532], [1.915, 6.987, 17.543], [2.81, 0.774, 14.019], [8.868, 0.947, 12.047], [2.144, 3.097, 17.173], [8.82, 8.704, 17.385], [0.411, 5.007, 14.276], [3.311, 9.112, 13.576], [6.447, 10.309, 15.958], [1.397, 1.13, 15.845], [2.37, 5.26, 18.248], [8.857, 7.038, 18.161], [9.76, 7.765, 19.878], [3.561, 3.133, 15.334], [2.77, 0.368, 9.52], [8.475, 3.38, 16.597], [7.15, 10.222, 13.509], [4.833, 8.872, 16.52], [7.22, 2.126, 14.88], [0.984, 1.705, 20.273], [1.562, 2.891, 13.205], [1.605, 6.535, 15.861], [7.514, 3.768, 12.066], [0.435, 10.458, 16.838], [8.122, 5.854, 16.972], [6.146, 4.144, 16.328], [5.076, 1.307, 14.159], [6.865, 1.737, 18.074], [7.473, 6.873, 19.614], [5.495, 7.782, 15.244], [3.635, 7.721, 17.485], [5.715, 4.494, 13.626], [10.265, 3.441, 19.882]]}, "run_times": ["melt and quench of 2 cells with the learned potential PET-MAD, 64 runs (180 atoms): 2,250 to 5,180 s each on 4 vCPUs (AMD EPYC, Intel Xeon).", "r²SCAN relaxation, 128 runs (180 atoms): 137 to 967 s each on 16 vCPUs (AMD EPYC, Intel Xeon).", "HSE06 single point, 4 runs (180 atoms): 591 to 1,078 s each on 16 vCPUs (AMD EPYC, Intel Xeon)."]}